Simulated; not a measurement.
{"formula": "CsKCo2Cl8", "space_group": "P-1", "property": "altermagnetism and spin splitting", "method": {"name": "r²SCAN+U+rVV10 (U = 2.3 eV on Co)", "program": "dft", "known_error": "Its classing of a given order agreed with a second analysis for all 137 antiferromagnets in our tests, so it is as sure as the calculated order and structure."}, "notes": ["In the calculated order, spins are parallel out to 5.76 Å, and opposed in all of the Co–Co pairs at 5.84 Å and in 1/3 at 6.28 Å. The real crystal's pattern can be another.", "The remaining notes are on the crystal's structure and ground state.", "In our tests on five chlorides and bromides, the gap in r²SCAN with a U was up to 1.5 eV too narrow.", "r²SCAN+U+rVV10 can choose the wrong magnetic order, or give one to a crystal that really has none.", "With a U, an order of the d orbitals can distort a crystal far more than it really does."], "values": {"is_altermagnet": false, "largest_spin_moment_within_a_sphere_μB": 2.85}, "structure": {"cell": {"a": 6.569, "b": 6.634, "c": 10.027, "alpha": 89.94, "beta": 70.88, "gamma": 61.09}, "sites": [["Cs", "1a", 0, 0, 0], ["K", "1g", 0, 0.5, 0.5], ["Co", "2i", 0.4929, 0.2526, 0.7675], ["Cl", "2i", 0.1182, 0.8331, 0.3133], ["Cl", "2i", 0.2641, 0.5602, 0.6928], ["Cl", "2i", 0.3276, 0.3371, 0.0011], ["Cl", "2i", 0.4984, 0.9446, 0.6871]], "relaxed_in": "r²SCAN+U+rVV10 (U = 2.3 eV on Co)", "starting_structure": "a calculated one from the Alexandria database"}, "ground_state": {"method": "r²SCAN+U+rVV10", "program": "dft", "energy_above_hull_meV_per_atom": 82, "magnetic_order": "antiferromagnetic"}, "notes_on_the_results": {"notes": ["It isn't an altermagnet, since a translation takes one spin's atoms to the other's, which makes the two spins' bands the same at every k-point. None of the orders that were searched is one.", "The remaining notes are on the crystal's structure and ground state.", "The crystal's relaxation began in space group R-3 with 12 atoms in the primitive cell, and didn't keep that symmetry."]}}